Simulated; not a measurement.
{"formula": "ZrSiO4", "space_group": "I4_1/amd", "property": "Seebeck coefficient against doping and temperature", "of": {"carriers": "electrons"}, "method": {"name": "Boltzmann equation at a constant relaxation time, on HSE06's bands with spin–orbit coupling, as our own script fitted them to its levels and r²SCAN's", "program": "The DFT code and BoltzTraP2 26.3.1", "known_error": "In our only tests with gaps over 1 eV in r²SCAN, on three oxides and TiCoSb, whose gaps reach 2.2 eV, it fell short of all 14 measured coefficients, typically by a third."}, "notes": ["BoltzTraP2 interpolated the bands from 171 k-points that symmetry leaves distinct, and misses further points near the edges by about 1 meV.", "Each mass is that of one parabolic band with as many electrons and the same conductivity or Seebeck coefficient.", "The values without an axis are for grains of all orientations side by side.", "While one sign of carrier conducts, the coefficient depends on how the relaxation time changes with energy, and not on its length. The second set of values has scattering in proportion to the density of states, which in doped crystals missed measurements by more, nearly always falling short, and sometimes had the wrong sign.", "Doping only moves the Fermi level in the static crystal's bands, which is crude at 10²¹ per cm³. Phonon drag and polarons are left out, and whether the crystal can be so doped or so heated isn't calculated.", "The remaining notes are on the crystal's structure and ground state.", "The gap in r²SCAN is typically 20 to 30% too narrow, by our tests."], "caution": "Some of these results are doubtful; see the notes after them.", "structure": {"origin_choice": 2, "cell": {"a": 6.624, "c": 5.988}, "sites": [["Zr", "4a", 0, 0.75, 0.125], ["Si", "4b", 0, 0.25, 0.375], ["O", "16h", 0, 0.066, 0.1959]], "relaxed_in": "r²SCAN", "starting_structure": "a measured one from the Crystallography Open Database"}, "values": {"net_doping_per_cm3": [1e+18, 1e+19, 1e+20, 1e+21], "seebeck_coefficient_microvolt_per_K": {"300 K": [-770, -572, -374, -179], "600 K": [-830, -632, -433, -235], "900 K": [-858, -660, -461, -262]}, "seebeck_coefficient_with_scattering_by_density_of_states_microvolt_per_K": {"300 K": [-737, -539, -341, -147], "600 K": [-802, -603, -405, -209], "900 K": [-843, -644, -446, -250]}, "seebeck_coefficient_by_axis_microvolt_per_K": {"a": {"300 K": [-774, -576, -378, -183], "600 K": [-832, -634, -435, -236], "900 K": [-859, -660, -462, -263]}, "c": {"300 K": [-733, -534, -336, -138], "600 K": [-802, -604, -406, -212], "900 K": [-849, -651, -453, -258]}}, "conductivity_over_relaxation_time_1e18_per_ohm_m_s": {"300 K": [0.0096, 0.096, 0.96, 10], "600 K": [0.0093, 0.093, 0.93, 9.2], "900 K": [0.0082, 0.082, 0.82, 8.1]}, "conductivity_over_relaxation_time_by_axis_1e18_per_ohm_m_s": {"a": {"300 K": [0.013, 0.13, 1.3, 14], "600 K": [0.013, 0.13, 1.3, 13], "900 K": [0.012, 0.12, 1.1, 11]}, "c": {"300 K": [0.0029, 0.029, 0.28, 2.6], "600 K": [0.0021, 0.021, 0.21, 1.9], "900 K": [0.0017, 0.017, 0.17, 1.6]}}, "fermi_level_above_the_conduction_band_bottom_eV": {"300 K": [-0.17, -0.11, -0.05, 0.02], "600 K": [-0.39, -0.27, -0.15, -0.02], "900 K": [-0.62, -0.45, -0.27, -0.08]}, "conductivity_mass_in_electron_masses": {"300 K": [2.9, 2.9, 2.9, 2.8], "600 K": [3.0, 3.0, 3.0, 3.1], "900 K": [3.4, 3.4, 3.4, 3.5]}, "seebeck_mass_in_electron_masses": {"300 K": [8.5, 8.5, 8.5, 8.0], "600 K": [6.8, 6.8, 6.7, 6.4], "900 K": [5.6, 5.6, 5.6, 5.4]}, "highest_power_factor_over_relaxation_time_1e10_W_per_m_K2_s": {"300 K": 32, "600 K": 51, "900 K": 55}, "doping_at_that_power_factor_per_cm3": {"300 K": 1e+21, "600 K": 1e+21, "900 K": 1e+21}, "seebeck_coefficient_at_that_power_factor_microvolt_per_K": {"300 K": -179, "600 K": -235, "900 K": -262}, "gap_of_these_bands_eV": 6.44}, "ground_state": {"method": "r²SCAN", "program": "dft", "energy_above_hull_meV_per_atom": 0, "magnetic_order": "none"}, "notes_on_the_results": {"notes": ["The bands are r²SCAN's, corrected by a fit to HSE06's own levels at 56 k-points. Near the edges the fit misses a point that is left out of it by about 2 meV, on average.", "The bands have a gap of 6.44 eV, against a gap of 5.24 eV in r²SCAN with spin–orbit coupling.", "Within 0.3 eV of their bottom, the conduction bands have minima at the zone-boundary point k = (0.5, 0.5, 0.5) (2 valleys). Here k is in the reciprocal axes of the conventional cell. Valleys with a barrier of under 15 meV between them count as one.", "The highest power factor is sought among the dopings of 10¹⁷ to 10²¹ per cm³ that give the coefficient the carriers' own sign, and leave the Fermi level within 0.5 eV of the gap. At 300, 600 and 900 K it is still rising at one of those limits."]}, "run_times": {"this_property": ["r²SCAN+SOC single point with band energies, 2 runs (12 atoms, 4×4×4 k-mesh): 26 s (bands at 40 k-points) and 49 s (bands at 157 k-points) on 16 vCPUs (AMD EPYC).", "r²SCAN+SOC single point with band energies, 3 runs (12 atoms, 4×4×4 k-mesh): from 29 s (bands at 10 k-points) to 52 s (bands at 9 k-points) on 4 vCPUs, summing to 1.9 min.", "Gaussian-process model of a hybrid's correction to the bands, 3 runs: 1 to 2 s each on 4 vCPUs (AMD EPYC), summing to 5 s.", "HSE06+SOC single point with band energies, 2 runs (12 atoms, 32 k-points, light settings): 8.0 min (bands at 27 k-points) and 8.7 min (bands at 20 k-points) on 16 vCPUs.", "BoltzTraP2, band interpolation and Boltzmann transport (12 atoms, 14 bands, 171 irreducible k-points): 9 s on 4 vCPUs (AMD EPYC).", "BoltzTraP2, band interpolation and search for valleys (12 atoms, 14 bands, 171 irreducible k-points): 3 s on 4 vCPUs (AMD EPYC).", "Together these used 4.9 vCPU-hours."]}}